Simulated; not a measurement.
{"formula": "BaZnOS", "space_group": "Cmcm", "property": "electric field gradients and quadrupole couplings", "method": {"name": "r²SCAN", "program": "dft", "known_error": "In our tests on 74 crystals, 83 quadrupole couplings of various elements lay typically 10% from the measured ones, and within 25% four times in five, though small ones can be far off."}, "notes": ["The gradients are for atoms at rest. Vzz is the tensor's principal value of largest size. A coupling is the size of eQVzz/h, for the isotope's tabulated quadrupole moment Q (Stone, IAEA, INDC(NDS)-0833, 2021).", "The remaining notes are on the crystal's structure and ground state.", "The gap in r²SCAN is typically 20 to 30% too narrow, by our tests."], "caution": "Some of these results are doubtful; see the notes after them.", "structure": {"cell": {"a": 3.955, "b": 12.904, "c": 6.125}, "sites": [["Ba", "4c", 0, 0.3926, 0.25], ["Zn", "4c", 0, 0.0971, 0.25], ["O", "4a", 0, 0, 0], ["S", "4c", 0, 0.6918, 0.25]], "relaxed_in": "r²SCAN", "starting_structure": "a measured one from the Crystallography Open Database"}, "values": {"sites": {"Ba": {"Vzz_1e21_V_per_m2": -5.13, "asymmetry": 0.95, "isotope": "137Ba", "quadrupole_coupling_size_MHz": 29.3, "highest_NQR_line_MHz": 16.7}, "Zn": {"Vzz_1e21_V_per_m2": -0.66, "asymmetry": 0.28, "Vzz_axis": "along c", "isotope": "67Zn", "quadrupole_coupling_size_MHz": 1.94, "highest_NQR_line_MHz": 0.573}, "O": {"Vzz_1e21_V_per_m2": 7.17, "asymmetry": 0.02, "isotope": "17O", "quadrupole_coupling_size_MHz": 4.44, "highest_NQR_line_MHz": 1.33}, "S": {"Vzz_1e21_V_per_m2": 7.17, "asymmetry": 0.98, "isotope": "33S", "quadrupole_coupling_size_MHz": 12.0, "highest_NQR_line_MHz": 6.9}}}, "ground_state": {"method": "r²SCAN", "program": "dft", "energy_above_hull_meV_per_atom": 0, "magnetic_order": "none"}, "notes_on_the_results": {"notes": ["Where the asymmetry is near 1, Vzz's sign and axis say little."]}, "run_times": {"this_property": ["r²SCAN single point with electric field gradients (8 atoms, 240 k-points): 5 s on 4 vCPUs (AMD EPYC)."]}}